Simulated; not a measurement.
{"formula": "CaMg30MnO32", "space_group": "P4/mmm", "property": "band gap", "method": {"name": "HSE06, without phonons or spin–orbit coupling", "program": "dft", "known_error": "In our tests on eight chalcogenides of divalent manganese, HSE06 missed the measured gap by 0.3 eV on average, and was about 1 eV too narrow in the one oxide."}, "notes": ["Whether the gap is direct is left open, since the calculated cell is nearly 32 copies of a smaller one, whose bands it folds together.", "Excitations within a partly filled d shell can absorb light far below this gap.", "The remaining notes are on the crystal's structure and ground state.", "r²SCAN+U can choose the wrong magnetic order, or give one to a crystal that really has none."], "caution": "The crystal's structure or ground state is in some doubt; see the notes after the results.", "values": {"band_gap_eV": 3.78, "gap_type": null, "least_direct_gap_eV": null, "sizes_of_the_largest_moments_within_atomic_spheres_μB": {"Mn": 4.1}}, "structure": {"cell": {"a": 8.475, "c": 8.478}, "sites": [["Ca", "1a", 0, 0, 0], ["Mg", "1c", 0.5, 0.5, 0], ["Mg", "1d", 0.5, 0.5, 0.5], ["Mg", "2e", 0, 0.5, 0.5], ["Mg", "2f", 0, 0.5, 0], ["Mg", "4j", 0.2531, 0.2531, 0], ["Mg", "4k", 0.2512, 0.2512, 0.5], ["Mg", "8s", 0.2543, 0, 0.2522], ["Mg", "8t", 0.2505, 0.5, 0.2503], ["Mn", "1b", 0, 0, 0.5], ["O", "2g", 0, 0, 0.2574], ["O", "2h", 0.5, 0.5, 0.2503], ["O", "4i", 0, 0.5, 0.2511], ["O", "4l", 0.2629, 0, 0], ["O", "4m", 0.2592, 0, 0.5], ["O", "4n", 0.2524, 0.5, 0], ["O", "4o", 0.2516, 0.5, 0.5], ["O", "8r", 0.2498, 0.2498, 0.2501]], "relaxed_in": "r²SCAN+U (U = 1.7 eV on Mn)", "starting_structure": "a calculated one from the Materials Project"}, "ground_state": {"method": "r²SCAN+U", "program": "dft", "energy_above_hull_meV_per_atom": 21, "band_gap_eV": 2.97, "magnetic_order": "ferromagnetic", "kind_of_order_is_decided_in_this_method": false}, "notes_on_the_results": {"notes": ["The remaining notes are on the crystal's structure and ground state.", "The magnetic order is undecided, since the lowest states are too close to rank with confidence. The spins lie 8.5 Å or more apart and hardly couple, so they would be paramagnetic at all but the lowest temperatures.", "The gap depends on the order: in r²SCAN+U and on the same k-points, another state, with opposed spins and no net moment, has a gap that is 0.17 eV wider."]}, "run_times": {"this_property": ["HSE06 single point with band energies (64 atoms, 8 k-points, bands at 3 k-points, spin-polarised): 68 s on 32 vCPUs (Intel Xeon)."]}}